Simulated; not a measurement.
{"formula": "Lu2O2S", "space_group": "P-3m1", "property": "lattice thermal conductivity", "of": {"temperature_K": 600}, "method": {"name": "the phonons' Boltzmann equation with three-phonon, four-phonon and isotope scattering, and wave-like tunnelling between branches, on forces from r²SCAN", "program": "The DFT code, phono3py 4.13 and FourPhonon 1.3, with our own scripts for the force constants", "known_error": "In our test of r²SCAN near 300 K on 44 crystals that are bonded in three dimensions, it lay typically 13% above single crystals' measured values and 50% above polycrystals', and one in ten was off by a factor of 2."}, "notes": ["The crystal is taken as perfectly ordered, and any mixing of its elements on one kind of site, as in a solid solution, would usually lower the conductivity, and greatly if their masses differ widely.", "The conductivity is a mean over directions, for the perfect lattice as it is at 0 K, whether or not that survives to this temperature.", "The force constants were fitted to the forces in 114 randomly displaced supercells, with Born charges found by perturbation theory with r²SCAN.", "The strongest bonds set the cubic forces' share, which says little of a loosely held atom.", "The carriers' medians are weighted by the heat that each mode carries, and that of the free path needn't be the product of the other two. These medians follow whichever modes still carry the heat, so more scattering can raise them.", "Branches are counted from the lowest at each wavevector.", "The phonons' mesh has 2,601 wavevectors, and a listed mode's share of the heat is that of all its equivalent wavevectors together. The modes nearest Γ also stand for the longer waves that the mesh misses, so their shares, and those of the lowest frequencies, depend on the mesh.", "Tunnelling between branches is in the conductivity, and is left out of the shares of the heat and of the medians.", "The grains' walls are taken to scatter every phonon. The values by axis within one grain have the bulk crystal's tunnelling.", "Wavevectors q are in the reciprocal axes of the conventional cell.", "The remaining notes are on the crystal's structure and ground state.", "The gap in r²SCAN is typically 20 to 30% too narrow, by our tests."], "structure": {"cell": {"a": 3.699, "c": 6.479}, "sites": [["Lu", "2d", "1/3", "2/3", 0.283], ["O", "2d", "1/3", "2/3", 0.6294], ["S", "1a", 0, 0, 0]], "relaxed_in": "r²SCAN", "starting_structure": "a calculated one from the Materials Project"}, "values": {"conductivity_W_per_m_K": 6.8, "conductivity_by_axis_W_per_m_K": {"a": 7.7, "b": 7.7, "c": 5.0}, "isotopically_pure_conductivity_W_per_m_K": 6.8, "conductivity_in_100_nm_grains_W_per_m_K": 4.7, "conductivity_by_axis_within_one_100_nm_grain_W_per_m_K": {"a": 5.6, "b": 5.6, "c": 2.9}, "frequency_below_which_heat_is_carried_in_100_nm_grains_cm-1": {"50%": 84, "90%": 187}, "percent_of_heat_by_the_lowest_three_branches_in_100_nm_grains": 72, "lattice_thermal_diffusivity_mm2_per_s": 2.7, "isochoric_heat_capacity_MJ_per_m3_K": 2.57, "heat_carriers": {"median_free_path_nm": 25, "median_speed_km_per_s": 2.5, "median_lifetime_ps": 10, "percent_of_heat_capacity_that_carries_half_the_heat": 1.7}, "frequency_below_which_heat_is_carried_cm-1": {"50%": 69, "90%": 155}, "percent_of_heat_by_frequency_cm-1": {"0 to 25": 9, "25 to 50": 24, "50 to 75": 22, "75 to 100": 19, "100 to 125": 10, "125 to 150": 5, "150 to 175": 3, "175 to 200": 1, "200 to 225": 1, "225 to 250": 1, "over 250": 5}, "percent_of_heat_by_branch": {"1": 25, "2": 23, "3": 31, "4": 6, "5": 5, "6": 2, "7 to 15": 6}, "modes_that_carry_the_most_heat": [{"branch": 3, "at": "q = (1/17, 0, 0)", "equivalent_wavevectors": 6, "frequency_cm-1": 31, "speed_km_per_s": 5.1, "lifetime_ps": 67, "percent_of_heat": 6.0}, {"branch": 3, "at": "q = (0, 0, 1/9)", "equivalent_wavevectors": 2, "frequency_cm-1": 29, "speed_km_per_s": 5.0, "lifetime_ps": 160, "percent_of_heat": 4.7}, {"branch": 1, "at": "q = (1/17, 0, 0)", "equivalent_wavevectors": 6, "frequency_cm-1": 17, "speed_km_per_s": 2.7, "lifetime_ps": 110, "percent_of_heat": 2.8}, {"branch": 3, "at": "q = (1/17, 0, 1/9)", "equivalent_wavevectors": 6, "frequency_cm-1": 44, "speed_km_per_s": 5.0, "lifetime_ps": 31, "percent_of_heat": 2.3}, {"branch": 1, "at": "q = (0, 1/17, 1/9)", "equivalent_wavevectors": 6, "frequency_cm-1": 24, "speed_km_per_s": 2.9, "lifetime_ps": 89, "percent_of_heat": 2.2}, {"branch": 3, "at": "q = (1/17, 1/17, 1/9)", "equivalent_wavevectors": 12, "frequency_cm-1": 60, "speed_km_per_s": 4.6, "lifetime_ps": 17, "percent_of_heat": 1.7}, {"branch": 2, "at": "q = (1/17, 0, 1/9)", "equivalent_wavevectors": 6, "frequency_cm-1": 25, "speed_km_per_s": 2.9, "lifetime_ps": 62, "percent_of_heat": 1.5}, {"branch": 3, "at": "q = (1/17, 1/17, 0)", "equivalent_wavevectors": 6, "frequency_cm-1": 53, "speed_km_per_s": 4.8, "lifetime_ps": 22, "percent_of_heat": 1.3}], "heat_capacity_weighted_anharmonic_linewidth_percent_of_frequency": 2.6, "cubic_forces_at_classical_thermal_displacements_percent_of_harmonic": 20, "four_phonon_percent_of_heat_carrying_phonons_scattering": 9, "tunnelling_percent_of_conductivity": 3}, "ground_state": {"method": "r²SCAN", "program": "dft", "energy_above_hull_meV_per_atom": 0, "magnetic_order": "none"}, "notes_on_the_results": {"notes": ["The conductivity would be 10% higher without four-phonon scattering, and 2% lower in the relaxation-time approximation.", "Our own correction for the longest sound waves, which phono3py's mesh samples poorly, gives 10% of the conductivity.", "Tunnelling isn't calculated again for the mean values without four-phonon scattering, with one isotope of each element and in grains, but is held at 0.17 W/(m K).", "By the fitted force constants, the lowest optical mode at Γ is 104 cm⁻¹, moving the atoms mostly perpendicular to c, with 98% of its kinetic energy on Lu; and the lowest mode of the waves that double the cell, at A, is 61 cm⁻¹, moving the atoms mostly perpendicular to c, with 93% of its kinetic energy on Lu.", "A separate calculation of its harmonic spectrum, by frozen waves, found no imaginary mode at its own wavevectors."]}, "run_times": {"this_property": ["Drawing of randomly displaced supercells: 1 s on 4 vCPUs (Intel Xeon).", "r²SCAN single point, 118 runs: from 6 s (20 atoms, 8 k-points) to 35 s (30 atoms, 18 k-points) on 4 vCPUs (AMD EPYC), summing to 29 min.", "r²SCAN DFPT permittivity and Born charges with their ground state (5 atoms, 144 k-points, further k-points of its own for the field's response): 29 s on 4 vCPUs (AMD EPYC).", "phono3py and FourPhonon, phonon Boltzmann transport with three-phonon scattering and randomly sampled four-phonon processes, after a fit of force constants to given forces (5 atoms, 2,601 three-phonon q-points): 3.5 min on 16 vCPUs (Intel Xeon).", "Together these used 2.9 vCPU-hours."]}}